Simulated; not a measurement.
{"material": "amorphous Nb₀.₉Hf₀.₁O₂.₄₅ on monolayer WS₂", "family": "amorphous insulators on monolayer channels", "design": {"channel": "WS2", "host": "Nb", "guest": "Hf", "share": 0.1, "nitrogen": 0}, "what": "one periodic stack of amorphous Nb₀.₉Hf₀.₁O₂.₄₅ and monolayer WS₂, with two interfaces", "formula": "Hf3Nb28W12H8O80S24", "method": "A stack is periodic, with one perfect trigonal prismatic sheet of 12 formula units between the two faces of a film of the insulator. The film was melted and quenched alone by the learned potential PET-MAD, with every mass set to 25 u, and four hydrogens on each face, which extra anions balance (two H₂O in an oxide). Restraints kept it within 21 Å, the anions apart, and each hydrogen on an anion near its face. That potential, with D3's dispersion, laid the sheet on the film and set the stack's height. Then r²SCAN+rVV10 relaxed its atoms for up to about eight steps at Γ, and r²SCAN at one other k-point lined up the sheet and the film's middle by the potentials at their atoms. The insulator's edges are medians over 6 cells of the glass alone, which PET-MAD quenched and r²SCAN relaxed. They are from PBE0 with 1/ε∞ of exact exchange, in one snapshot of PET-MAD's zero-point and 300 K vibrations. The sheet is cut from the 2H crystal, as r²SCAN+rVV10 relaxes that. Its edges are the free sheet's in HSE06, each moved as spin–orbit coupling moves r²SCAN's. The code is our DFT code, but for the crystal, the spin–orbit shifts and the glass's ε∞, which are VASP's.", "check_against_measurements": {"summary": "This method failed its check, against 20 barriers for holes by photoemission on MoS₂ and WS₂ of one or more layers. A change of insulator was 1.31 eV off (root mean square), where 0.5 was allowed and predicting no change gives 1.28. The values were 1.0 eV off, and the worst, one each of TiO₂ and ZnO, 2.5 eV. Three changes of channel on silica were 0.95 eV off, against 0.57. Six conduction edges by internal photoemission were from 0.4 eV too low to 1.4 eV too high. These figures are from before hydrogen was tethered to the anions in the melt. The channel's gap, which the barrier for electrons subtracts, is unchecked, as are the density, the permittivity and the bonds.", "properties": {}}, "caveats": ["The barriers rest on the dipoles of the film's faces, which the potential and the assumed amount of hydrogen set, and the standard errors leave that out. The potential feels no long-range field, and nothing keeps a film unpolarised. So a stack's barriers are for the film's middle, between faces whose own can differ by 2 eV. An insulator that is grown on a sheet may meet it quite differently, and its screening of the sheet's gap isn't included.", "A stack has a gap if r²SCAN gives it over 0.3 eV at its one k-point. The others are averaged in, and the mean is unsound if they are the majority.", "By our own rule, a cell is partly crystallised if its cations' strongest Bragg peak is over half a perfect crystal's. Glassy ones have 0.15 to 0.4 of it, and some lie between.", "The hybrid's gaps of these glasses can miss those of real films by about 2 eV either way. Silica's is 9.9 eV against a measured 8.9 (Afanas'ev and Stesmans, 2000).", "The quick quench leaves defects in some films, such as molecules of water, or silicon with under four anions."], "this_stack": {"electron_barrier_ev": -0.232, "hole_barrier_ev": 3.494, "r2scan_gap_at_one_k_point_ev": 1.442}, "mean_of_all_stacks": {"electron_barrier_ev": 0.0, "hole_barrier_ev": 3.264, "percent_with_a_gap": 100.0}, "partly_crystallised": false, "strongest_bragg_peak_of_the_cations": 0.239, "closest_pair_across_without_hydrogen": {"atoms": "S–O", "angstrom": 3.18}, "hydrogens_on_no_anion": 0, "oxygens_with_two_or_more_hydrogens": 2, "quench_ps": 13.8, "structure_from_learned_potential": {"lattice_angstrom": [[10.97, 0.0, 0.0], [-5.485, 9.5, 0.0], [0.0, 0.0, 26.903]], "sites_fractional": [["W", 0.1626, 0.6578, 0.0526], ["S", 0.8297, 0.3251, 0.9945], ["S", 0.8292, 0.324, 0.1107], ["W", 0.3292, 0.9907, 0.0525], ["S", 0.9954, 0.6571, 0.9951], ["S", 0.9964, 0.6583, 0.1109], ["W", 0.1624, 0.1579, 0.0525], ["S", 0.83, 0.8245, 0.9942], ["S", 0.8288, 0.8249, 0.1099], ["W", 0.3293, 0.4913, 0.0524], ["S", 0.9966, 0.1581, 0.9941], ["S", 0.9955, 0.1574, 0.1104], ["W", 0.4954, 0.8237, 0.0525], ["S", 0.1627, 0.4918, 0.9943], ["S", 0.1629, 0.4915, 0.1106], ["W", 0.4958, 0.3245, 0.0524], ["S", 0.162, 0.9904, 0.9951], ["S", 0.1624, 0.9913, 0.1106], ["W", 0.6618, 0.6577, 0.0523], ["S", 0.3292, 0.324, 0.9944], ["S", 0.3293, 0.3245, 0.1104], ["W", 0.8298, 0.9915, 0.052], ["S", 0.4956, 0.6579, 0.9941], ["S", 0.4957, 0.6577, 0.1106], ["W", 0.6629, 0.1586, 0.0522], ["S", 0.3293, 0.8245, 0.9948], ["S", 0.3291, 0.8248, 0.1107], ["W", 0.8293, 0.4911, 0.0529], ["S", 0.4952, 0.1574, 0.9944], ["S", 0.4961, 0.158, 0.1103], ["W", 0.9956, 0.8237, 0.0527], ["S", 0.6628, 0.4908, 0.9946], ["S", 0.6618, 0.4913, 0.1105], ["W", 0.9961, 0.3244, 0.0525], ["S", 0.6623, 0.9914, 0.9943], ["S", 0.6631, 0.9918, 0.1095], ["Nb", 0.7427, 0.6388, 0.525], ["O", 0.8535, 0.6353, 0.5812], ["O", 0.7322, 0.7853, 0.5677], ["O", 0.9941, 0.905, 0.3824], ["O", 0.5574, 0.9071, 0.5329], ["O", 0.0545, 0.1671, 0.7494], ["O", 0.0854, 0.5569, 0.5103], ["O", 0.6854, 0.7161, 0.391], ["Nb", 0.1952, 0.472, 0.4723], ["O", 0.3418, 0.2498, 0.6287], ["Nb", 0.6538, 0.9058, 0.2666], ["O", 0.2909, 0.189, 0.3984], ["O", 0.9281, 0.8329, 0.506], ["O", 0.7544, 0.1138, 0.6404], ["O", 0.0937, 0.8751, 0.5871], ["O", 0.3615, 0.5679, 0.3634], ["O", 0.2448, 0.5145, 0.6024], ["O", 0.1585, 0.8047, 0.9069], ["O", 0.6194, 0.1615, 0.3798], ["Nb", 0.1182, 0.9023, 0.5125], ["Nb", 0.4784, 0.9692, 0.3731], ["O", 0.3555, 0.9795, 0.6536], ["Nb", 0.8239, 0.9017, 0.3856], ["O", 0.5127, 0.8364, 0.4018], ["O", 0.5402, 0.8545, 0.6647], ["Nb", 0.217, 0.0378, 0.633], ["O", 0.1035, 0.9683, 0.7977], ["O", 0.6251, 0.6896, 0.4858], ["O", 0.0527, 0.8373, 0.2894], ["O", 0.0461, 0.3702, 0.3307], ["O", 0.8622, 0.3885, 0.5696], ["Nb", 0.2174, 0.5471, 0.3231], ["O", 0.4178, 0.7541, 0.8605], ["O", 0.1965, 0.0776, 0.4864], ["O", 0.2811, 0.8594, 0.5222], ["Hf", 0.1984, 0.307, 0.5979], ["O", 0.8225, 0.561, 0.4779], ["O", 0.5748, 0.125, 0.589], ["Nb", 0.0527, 0.9859, 0.7332], ["O", 0.2765, 0.1098, 0.8882], ["O", 0.6015, 0.4628, 0.543], ["O", 0.0839, 0.2807, 0.4339], ["O", 0.3497, 0.6487, 0.4735], ["Nb", 0.3557, 0.2601, 0.4551], ["O", 0.8395, 0.6136, 0.683], ["O", 0.1007, 0.7806, 0.4543], ["O", 0.278, 0.5519, 0.2584], ["O", 0.6014, 0.7954, 0.7769], ["O", 0.5178, 0.2215, 0.8138], ["Nb", 0.4566, 0.0097, 0.5238], ["Nb", 0.2661, 0.3451, 0.7395], ["Nb", 0.5147, 0.7217, 0.7192], ["O", 0.1827, 0.6917, 0.3297], ["Nb", 0.9708, 0.704, 0.6348], ["O", 0.3575, 0.4371, 0.4507], ["Nb", 0.5431, 0.0243, 0.6595], ["O", 0.9493, 0.6328, 0.3777], ["O", 0.4786, 0.0304, 0.4514], ["O", 0.3606, 0.5449, 0.7348], ["O", 0.8391, 0.324, 0.8178], ["O", 0.729, 0.0639, 0.2238], ["O", 0.3369, 0.3166, 0.543], ["O", 0.824, 0.8637, 0.2276], ["O", 0.8872, 0.9625, 0.7011], ["O", 0.0768, 0.0985, 0.6204], ["O", 0.6305, 0.0511, 0.8041], ["O", 0.0757, 0.6149, 0.6271], ["O", 0.9923, 0.2912, 0.61], ["O", 0.5796, 0.1256, 0.7163], ["O", 0.3425, 0.9465, 0.8198], ["O", 0.3323, 0.0745, 0.57], ["O", 0.0758, 0.8713, 0.6794], ["O", 0.2976, 0.9438, 0.3642], ["O", 0.701, 0.4, 0.7416], ["O", 0.5577, 0.349, 0.4312], ["O", 0.1639, 0.3197, 0.6774], ["O", 0.2921, 0.2622, 0.7987], ["Nb", 0.4753, 0.2858, 0.5745], ["Nb", 0.7233, 0.9004, 0.5192], ["O", 0.6118, 0.6352, 0.6891], ["Nb", 0.6309, 0.4697, 0.6916], ["O", 0.3882, 0.8025, 0.7434], ["O", 0.103, 0.5151, 0.4171], ["O", 0.125, 0.3567, 0.5301], ["Nb", 0.6373, 0.2388, 0.4458], ["O", 0.9485, 0.1355, 0.846], ["O", 0.7712, 0.8999, 0.3173], ["O", 0.7896, 0.9459, 0.4526], ["Hf", 0.9452, 0.1616, 0.6778], ["Nb", 0.0965, 0.8174, 0.3489], ["O", 0.8639, 0.2266, 0.7325], ["O", 0.4454, 0.3725, 0.7169], ["O", 0.8519, 0.1037, 0.3768], ["Nb", 0.9577, 0.2871, 0.3922], ["Nb", 0.076, 0.4888, 0.5774], ["O", 0.8532, 0.0785, 0.5462], ["Nb", 0.7865, 0.1974, 0.5722], ["Nb", 0.4627, 0.8774, 0.8042], ["Hf", 0.4944, 0.6506, 0.424], ["O", 0.1443, 0.4047, 0.7879], ["Nb", 0.9665, 0.263, 0.7952], ["Nb", 0.9809, 0.5915, 0.4414], ["O", 0.703, 0.181, 0.5053], ["O", 0.2266, 0.1137, 0.7062], ["O", 0.4891, 0.2087, 0.5055], ["Nb", 0.3046, 0.1054, 0.8253], ["Nb", 0.6682, 0.2369, 0.7791], ["O", 0.5313, 0.9446, 0.3085], ["O", 0.6078, 0.3744, 0.6323], ["O", 0.8403, 0.352, 0.4275], ["O", 0.5341, 0.7469, 0.238], ["H", 0.8901, 0.8567, 0.2499], ["H", 0.788, 0.7839, 0.2055], ["H", 0.3745, 0.62, 0.2458], ["H", 0.7234, 0.0638, 0.1879], ["H", 0.4384, 0.6788, 0.8615], ["H", 0.2219, 0.7871, 0.8875], ["H", 0.1941, 0.9046, 0.903], ["H", 0.0007, 0.0868, 0.8497]]}, "structure_after_r2scan": {"lattice_angstrom": [[10.97, 0.0, 0.0], [-5.485, 9.5, 0.0], [0.0, 0.0, 26.903]], "sites_fractional": [["W", 0.1162, 0.6124, 0.049], ["S", 0.7827, 0.2789, 0.9909], ["S", 0.783, 0.2786, 0.1075], ["W", 0.283, 0.9454, 0.0491], ["S", 0.9491, 0.6118, 0.9909], ["S", 0.9499, 0.6121, 0.1076], ["W", 0.1163, 0.1125, 0.0493], ["S", 0.783, 0.7788, 0.991], ["S", 0.7826, 0.7786, 0.1074], ["W", 0.2829, 0.4455, 0.0492], ["S", 0.9497, 0.1122, 0.9908], ["S", 0.9498, 0.1127, 0.1076], ["W", 0.4495, 0.7787, 0.0494], ["S", 0.1163, 0.4456, 0.9907], ["S", 0.1161, 0.4457, 0.1074], ["W", 0.4493, 0.2787, 0.0491], ["S", 0.1158, 0.9458, 0.9912], ["S", 0.1165, 0.9456, 0.1076], ["W", 0.6156, 0.6117, 0.0492], ["S", 0.2827, 0.279, 0.9909], ["S", 0.2831, 0.279, 0.1076], ["W", 0.7832, 0.946, 0.0492], ["S", 0.4494, 0.6122, 0.9909], ["S", 0.4492, 0.6119, 0.1076], ["W", 0.6161, 0.1121, 0.0492], ["S", 0.2836, 0.7788, 0.9908], ["S", 0.2827, 0.7788, 0.1075], ["W", 0.7829, 0.4457, 0.0493], ["S", 0.4498, 0.1121, 0.9907], ["S", 0.4493, 0.1121, 0.1074], ["W", 0.9498, 0.7786, 0.0493], ["S", 0.6163, 0.4455, 0.9908], ["S", 0.6157, 0.4451, 0.1075], ["W", 0.9496, 0.2788, 0.0491], ["S", 0.6162, 0.9454, 0.9909], ["S", 0.6162, 0.9455, 0.1076], ["Nb", 0.7574, 0.6508, 0.5264], ["O", 0.8673, 0.6501, 0.583], ["O", 0.7466, 0.7992, 0.5681], ["O", 0.0074, 0.9176, 0.3816], ["O", 0.5791, 0.9252, 0.5314], ["O", 0.0645, 0.1768, 0.7529], ["O", 0.0994, 0.5717, 0.5122], ["O", 0.7009, 0.7309, 0.3915], ["Nb", 0.2123, 0.4872, 0.4742], ["O", 0.3557, 0.2643, 0.6306], ["Nb", 0.6741, 0.9348, 0.2644], ["O", 0.3079, 0.2098, 0.398], ["O", 0.9444, 0.8511, 0.5083], ["O", 0.7669, 0.1315, 0.6435], ["O", 0.1105, 0.8829, 0.5883], ["O", 0.382, 0.5822, 0.3643], ["O", 0.2578, 0.5273, 0.605], ["O", 0.1135, 0.7769, 0.8937], ["O", 0.6413, 0.1753, 0.382], ["Nb", 0.1339, 0.9184, 0.5141], ["Nb", 0.4963, 0.9849, 0.3741], ["O", 0.368, 0.9933, 0.655], ["Nb", 0.8383, 0.9162, 0.3839], ["O", 0.5275, 0.8511, 0.4042], ["O", 0.5514, 0.864, 0.6652], ["Nb", 0.2287, 0.0503, 0.6337], ["O", 0.1185, 0.9754, 0.7974], ["O", 0.6443, 0.7052, 0.4864], ["O", 0.0815, 0.8551, 0.2906], ["O", 0.069, 0.3903, 0.3321], ["O", 0.8771, 0.4025, 0.5717], ["Nb", 0.2405, 0.5665, 0.3237], ["O", 0.4319, 0.7524, 0.8606], ["O", 0.2139, 0.0928, 0.4865], ["O", 0.2977, 0.8735, 0.5233], ["Hf", 0.2109, 0.3196, 0.5998], ["O", 0.838, 0.5764, 0.4789], ["O", 0.5875, 0.1319, 0.59], ["Nb", 0.0627, 0.9981, 0.7349], ["O", 0.2808, 0.1123, 0.8883], ["O", 0.6149, 0.4757, 0.544], ["O", 0.1019, 0.2971, 0.4359], ["O", 0.3672, 0.6628, 0.4762], ["Nb", 0.371, 0.2746, 0.4554], ["O", 0.854, 0.6228, 0.6854], ["O", 0.1154, 0.7958, 0.4568], ["O", 0.3041, 0.579, 0.2595], ["O", 0.6171, 0.8066, 0.776], ["O", 0.5307, 0.2267, 0.8156], ["Nb", 0.4727, 0.0229, 0.5247], ["Nb", 0.2805, 0.3511, 0.741], ["Nb", 0.5266, 0.73, 0.7196], ["O", 0.2118, 0.7134, 0.334], ["Nb", 0.9837, 0.7156, 0.6372], ["O", 0.3737, 0.4522, 0.452], ["Nb", 0.5542, 0.0341, 0.6612], ["O", 0.9721, 0.6484, 0.379], ["O", 0.4952, 0.048, 0.4526], ["O", 0.3753, 0.5506, 0.7363], ["O", 0.8525, 0.3311, 0.8221], ["O", 0.7411, 0.1004, 0.2261], ["O", 0.3516, 0.3327, 0.5445], ["O", 0.8465, 0.9111, 0.2236], ["O", 0.9005, 0.9799, 0.7], ["O", 0.0943, 0.1082, 0.6155], ["O", 0.6397, 0.0561, 0.8067], ["O", 0.0878, 0.6258, 0.6296], ["O", 0.0052, 0.304, 0.6124], ["O", 0.5921, 0.1302, 0.719], ["O", 0.355, 0.9514, 0.822], ["O", 0.3439, 0.0888, 0.5708], ["O", 0.0852, 0.8857, 0.6799], ["O", 0.3172, 0.9657, 0.3674], ["O", 0.7135, 0.4048, 0.7434], ["O", 0.5728, 0.3623, 0.4325], ["O", 0.173, 0.3257, 0.6793], ["O", 0.3032, 0.2679, 0.7995], ["Nb", 0.4871, 0.2993, 0.5758], ["Nb", 0.7447, 0.9165, 0.5188], ["O", 0.6242, 0.6411, 0.6915], ["Nb", 0.6452, 0.4763, 0.6937], ["O", 0.3977, 0.8071, 0.7455], ["O", 0.1232, 0.5324, 0.4189], ["O", 0.1381, 0.3718, 0.532], ["Nb", 0.6558, 0.2549, 0.4476], ["O", 0.975, 0.153, 0.8511], ["O", 0.7848, 0.9151, 0.3161], ["O", 0.8064, 0.9618, 0.4522], ["Hf", 0.953, 0.1782, 0.682], ["Nb", 0.1188, 0.8358, 0.3506], ["O", 0.8739, 0.2378, 0.7377], ["O", 0.4589, 0.3785, 0.718], ["O", 0.8725, 0.122, 0.377], ["Nb", 0.9777, 0.305, 0.393], ["Nb", 0.0899, 0.5025, 0.5793], ["O", 0.8688, 0.0945, 0.5484], ["Nb", 0.8008, 0.2108, 0.5745], ["Nb", 0.473, 0.8787, 0.8065], ["Hf", 0.5114, 0.6662, 0.425], ["O", 0.1592, 0.418, 0.7909], ["Nb", 0.9849, 0.2756, 0.8002], ["Nb", 0.9981, 0.6054, 0.4428], ["O", 0.7234, 0.2014, 0.5063], ["O", 0.2356, 0.1266, 0.7071], ["O", 0.5065, 0.223, 0.5074], ["Nb", 0.318, 0.1097, 0.8266], ["Nb", 0.6841, 0.2429, 0.7823], ["O", 0.5501, 0.9615, 0.3104], ["O", 0.6201, 0.3818, 0.6336], ["O", 0.8603, 0.37, 0.4283], ["O", 0.5524, 0.7816, 0.2343], ["H", 0.9047, 0.8895, 0.2449], ["H", 0.8216, 0.8508, 0.1946], ["H", 0.3967, 0.6492, 0.2446], ["H", 0.7301, 0.1135, 0.1913], ["H", 0.4095, 0.6555, 0.861], ["H", 0.1932, 0.7828, 0.8764], ["H", 0.1408, 0.8744, 0.899], ["H", 0.0411, 0.1247, 0.8619]]}, "definitions": "The barrier for holes is the channel's valence edge less the insulator's, and that for electrons is the insulator's conduction edge less the channel's. By our own rule, the glass's valence edge passes over one filled level for every 20 anions, which in oxides usually puts it 0.2 to 0.7 eV under the highest, and with nitrogen can put it further. Its conduction edge passes over up to as many empty levels that are spread over fewer than ten atoms.", "run_times": ["r²SCAN and HSE06 on the channel in our DFT code, 2 runs (3 to 12 atoms): 22 to 28 s each on 16 vCPUs (AMD EPYC, Intel Xeon).", "melt, quench and vibrations of the glass with PET-MAD, 6 runs (100 atoms): 1,700 to 2,120 s each on 4 vCPUs (AMD EPYC).", "r²SCAN relaxation of the glass in our DFT code, 6 runs (100 atoms): 446 to 1,122 s each on 16 vCPUs (AMD EPYC, Intel Xeon).", "levels of the glass in our DFT code, once with HSE06 and twice with dielectric-dependent PBE0, 6 runs (100 atoms): 338 to 763 s each on 16 vCPUs (AMD EPYC, Intel Xeon).", "melt and quench of the film with PET-MAD, 16 runs (119 atoms): 1,902 to 2,332 s each on 4 vCPUs (AMD EPYC).", "relaxation of the sheet on the film with PET-MAD and D3, 16 runs (155 atoms): 352 to 698 s each on 4 vCPUs (AMD EPYC).", "r²SCAN+rVV10 relaxation of the stack in our DFT code, 16 runs (155 atoms): 66 to 136 s each on 16 vCPUs (AMD EPYC)."]}